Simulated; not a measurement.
{"material": "amorphous Mg₀.₉La₀.₁O₀.₆₄N₀.₂₇ on Si", "family": "amorphous insulators on silicon, germanium and other cubic channels", "design": {"channel": "Si", "host": "Mg", "guest": "La", "share": 0.1, "nitrogen": 0.3}, "what": "one periodic stack of amorphous Mg₀.₉La₀.₁O₀.₆₄N₀.₂₇ and Si(001), with two interfaces", "formula": "La8Mg71N26O60Si88", "method": "A stack is periodic, with two abrupt interfaces on Si(001), and has no native oxide, interlayer, hydrogen or fixed charge. The insulator has just enough extra anions to take the electrons of the faces' cut bonds. The insulator was melted and quenched between the faces by the learned potential PET-MAD, with every mass set to 25 u, under restraints that keep the channel whole, its back bonds free of anions, the anions apart and the film unpolarised. Then r²SCAN relaxed it for up to about eight steps at one k-point, with the channel's inner planes held, and lined up the two sides by the potentials at their atoms. The insulator's edges are medians over 6 cells of the glass alone, which PET-MAD quenched and r²SCAN relaxed. They are from PBE0 with 1/ε∞ of exact exchange, in one snapshot of PET-MAD's zero-point and 300 K vibrations. The channel's edges are HSE06's at r²SCAN's lattice, with the valence edge raised as spin–orbit coupling raises r²SCAN's. The code is our DFT code, but for the channel's lattice and spin–orbit shift and the glass's ε∞, which are VASP's.", "check_against_measurements": {"summary": "This method failed its check, against internal photoemission from one group on 12 channels and photoemission from seven groups on silicon. Between channels, a change in the insulator's conduction edge over the channel's valence edge was 0.68 eV off (root mean square), where 0.5 was allowed and predicting no change gives 0.70. A change of insulator was 0.69 eV off for electrons, against 0.64, and 0.87 for holes, against 0.92. Without silica, both were about twice as far off as predicting no change. Against internal photoemission, the conduction edges of insulators other than silica lay 0.5 eV too low on silicon, on average, and 0.5 eV too high on germanium. Barriers for holes were 0.7 eV too high on average, and Al₂O₃'s and HfO₂'s on silicon 0.9 to 2.3 eV too high. Nine of the alloy channels weren't compared, SiGe among them. The channel's gap, which the barrier for electrons subtracts, is unchecked, as are the density, the permittivity and the bonds.", "properties": {}}, "caveats": ["The potential feels no long-range field, and it sets where the ions near the interface end up, and so the interface's dipole. Melting eight pairs again in r²SCAN moved their mean barriers by up to 0.7 eV, and the standard errors leave that out.", "A stack has a gap if r²SCAN gives it over 0.3 eV at its one k-point. The others are averaged in, and the mean is unsound if they are the majority.", "By our own rule, a cell is partly crystallised if its cations' strongest Bragg peak is over half a perfect crystal's. Glassy ones have 0.15 to 0.4 of it, and some lie between.", "The hybrid's gaps of these glasses can miss those of real films by about 2 eV either way. Silica's is 9.9 eV against a measured 8.9 (Afanas'ev and Stesmans, 2000)."], "against_photoemission": "This very pair wasn't compared. In the check's MgO on Si, the insulator's conduction edge over the channel's valence edge is 0.80 eV below one group's measured value, and the barrier for holes is 0.31 eV above what follows from that group's gap of the insulator. Nitrogen moves the valence edge, and this design may miss by another amount.", "this_stack": {"electron_barrier_ev": 1.063, "hole_barrier_ev": 1.017, "r2scan_gap_at_one_k_point_ev": 0.391}, "mean_of_all_stacks": {"electron_barrier_ev": 0.457, "hole_barrier_ev": 1.623, "percent_with_a_gap": 80.0}, "partly_crystallised": false, "strongest_bragg_peak_of_the_cations": 0.168, "mean_atom_of_the_channel_faces": {"bonds_to_insulator_anions": 1.875, "bonds_to_insulator_cations": 0.188, "bonds_along_the_face": 0.125, "share_with_under_four_bonds": 0.062}, "largest_force_left_ev_angstrom": 0.08, "quench_ps": 13.8, "structure_from_learned_potential": {"lattice_angstrom": [[10.88, 0.0, 0.0], [0.0, 10.88, 0.0], [0.0, 0.0, 33.396]], "sites_fractional": [["Si", 0.0201, 0.0199, 0.405], ["Si", 0.2382, 0.2037, 0.4117], ["Si", 0.9922, 0.4705, 0.4155], ["Si", 0.2764, 0.8057, 0.3968], ["Si", 0.4551, 0.9468, 0.3984], ["Si", 0.7622, 0.2863, 0.4112], ["Si", 0.4994, 0.5366, 0.4202], ["Si", 0.7333, 0.7042, 0.411], ["Si", 0.1283, 0.3622, 0.371], ["Si", 0.3731, 0.1162, 0.364], ["Si", 0.1201, 0.8877, 0.3589], ["Si", 0.373, 0.629, 0.3692], ["Si", 0.6138, 0.3895, 0.3707], ["Si", 0.8666, 0.1328, 0.3694], ["Si", 0.63, 0.8593, 0.3684], ["Si", 0.8806, 0.6083, 0.3685], ["Si", 0.9991, 0.2494, 0.3274], ["Si", 0.2517, 0.0035, 0.3211], ["Si", 0.995, 0.7443, 0.3262], ["Si", 0.2478, 0.4962, 0.3291], ["Si", 0.5024, 0.2525, 0.3278], ["Si", 0.749, 0.9982, 0.3281], ["Si", 0.4999, 0.7456, 0.326], ["Si", 0.746, 0.4986, 0.3267], ["Si", 0.125, 0.125, 0.285], ["Si", 0.375, 0.375, 0.285], ["Si", 0.125, 0.625, 0.285], ["Si", 0.375, 0.875, 0.285], ["Si", 0.625, 0.125, 0.285], ["Si", 0.875, 0.375, 0.285], ["Si", 0.625, 0.625, 0.285], ["Si", 0.875, 0.875, 0.285], ["Si", 0.0, 0.0, 0.2443], ["Si", 0.25, 0.25, 0.2443], ["Si", 0.0, 0.5, 0.2443], ["Si", 0.25, 0.75, 0.2443], ["Si", 0.5, 0.0, 0.2443], ["Si", 0.75, 0.25, 0.2443], ["Si", 0.5, 0.5, 0.2443], ["Si", 0.75, 0.75, 0.2443], ["Si", 0.125, 0.375, 0.2036], ["Si", 0.375, 0.125, 0.2036], ["Si", 0.125, 0.875, 0.2036], ["Si", 0.375, 0.625, 0.2036], ["Si", 0.625, 0.375, 0.2036], ["Si", 0.875, 0.125, 0.2036], ["Si", 0.625, 0.875, 0.2036], ["Si", 0.875, 0.625, 0.2036], ["Si", 0.0, 0.25, 0.1629], ["Si", 0.25, 0.0, 0.1629], ["Si", 0.0, 0.75, 0.1629], ["Si", 0.25, 0.5, 0.1629], ["Si", 0.5, 0.25, 0.1629], ["Si", 0.75, 0.0, 0.1629], ["Si", 0.5, 0.75, 0.1629], ["Si", 0.75, 0.5, 0.1629], ["Si", 0.125, 0.125, 0.1222], ["Si", 0.375, 0.375, 0.1222], ["Si", 0.125, 0.625, 0.1222], ["Si", 0.375, 0.875, 0.1222], ["Si", 0.625, 0.125, 0.1222], ["Si", 0.875, 0.375, 0.1222], ["Si", 0.625, 0.625, 0.1222], ["Si", 0.875, 0.875, 0.1222], ["Si", 0.9976, 0.004, 0.0826], ["Si", 0.2503, 0.2504, 0.0807], ["Si", 0.0013, 0.501, 0.079], ["Si", 0.2517, 0.7498, 0.0815], ["Si", 0.5029, 0.9988, 0.0797], ["Si", 0.7524, 0.2523, 0.0789], ["Si", 0.5095, 0.495, 0.0816], ["Si", 0.7495, 0.7524, 0.0813], ["Si", 0.1338, 0.3798, 0.0374], ["Si", 0.3777, 0.1263, 0.0397], ["Si", 0.1214, 0.8787, 0.0438], ["Si", 0.3927, 0.6304, 0.0439], ["Si", 0.6349, 0.3812, 0.0351], ["Si", 0.8884, 0.1341, 0.0383], ["Si", 0.6316, 0.8765, 0.0376], ["Si", 0.8855, 0.6435, 0.0399], ["Si", 0.044, 0.2283, 0.9942], ["Si", 0.2331, 0.0071, 0.0032], ["Si", 0.9868, 0.792, 0.9965], ["Si", 0.2858, 0.4984, 0.0034], ["Si", 0.4739, 0.2724, 0.997], ["Si", 0.7801, 0.9883, 0.0005], ["Si", 0.5253, 0.7262, 0.9968], ["Si", 0.7577, 0.5432, 0.9959], ["O", 0.0593, 0.6789, 0.5938], ["La", 0.2011, 0.4276, 0.9136], ["Mg", 0.2825, 0.3987, 0.5669], ["O", 0.3569, 0.6297, 0.8002], ["O", 0.6244, 0.4124, 0.9217], ["Mg", 0.9516, 0.6322, 0.9211], ["La", 0.5759, 0.5, 0.7112], ["N", 0.6449, 0.5333, 0.634], ["O", 0.6978, 0.9712, 0.507], ["O", 0.3013, 0.7497, 0.8768], ["O", 0.4603, 0.7403, 0.953], ["O", 0.9501, 0.1311, 0.6784], ["N", 0.7734, 0.7702, 0.5879], ["Mg", 0.8719, 0.3451, 0.5588], ["Mg", 0.9851, 0.3246, 0.6748], ["Mg", 0.465, 0.7596, 0.7751], ["La", 0.9625, 0.004, 0.8159], ["Mg", 0.9318, 0.6858, 0.6887], ["Mg", 0.001, 0.4792, 0.8417], ["Mg", 0.1255, 0.9274, 0.4814], ["Mg", 0.7212, 0.3624, 0.6362], ["N", 0.0856, 0.0236, 0.8849], ["N", 0.4185, 0.4946, 0.4618], ["Mg", 0.5326, 0.3097, 0.5656], ["N", 0.1198, 0.1096, 0.4324], ["O", 0.6258, 0.6616, 0.5267], ["La", 0.4241, 0.5851, 0.6277], ["Mg", 0.8417, 0.8974, 0.4821], ["O", 0.758, 0.0777, 0.8116], ["Mg", 0.0484, 0.1427, 0.7325], ["N", 0.4851, 0.8967, 0.8154], ["N", 0.9927, 0.8392, 0.5137], ["O", 0.4521, 0.4724, 0.5636], ["O", 0.0877, 0.3213, 0.8545], ["La", 0.7596, 0.2846, 0.9513], ["Mg", 0.7611, 0.7145, 0.8574], ["Mg", 0.0441, 0.515, 0.6202], ["N", 0.8987, 0.1705, 0.5326], ["O", 0.0808, 0.5769, 0.8833], ["N", 0.8664, 0.5216, 0.5353], ["N", 0.8348, 0.5575, 0.833], ["Mg", 0.2083, 0.1629, 0.4892], ["O", 0.9874, 0.1922, 0.7849], ["Mg", 0.0013, 0.2006, 0.8911], ["O", 0.3935, 0.9895, 0.8986], ["Mg", 0.2379, 0.9178, 0.8507], ["Mg", 0.5167, 0.2023, 0.6884], ["Mg", 0.9567, 0.6879, 0.7989], ["O", 0.9795, 0.9646, 0.7472], ["N", 0.2541, 0.9889, 0.6359], ["O", 0.294, 0.3269, 0.7917], ["O", 0.2913, 0.2379, 0.9002], ["Mg", 0.9572, 0.238, 0.4779], ["Mg", 0.2149, 0.6639, 0.5575], ["N", 0.0976, 0.5358, 0.7901], ["Mg", 0.4124, 0.0985, 0.5393], ["Mg", 0.0773, 0.0161, 0.651], ["Mg", 0.6662, 0.9247, 0.82], ["O", 0.1496, 0.1231, 0.9833], ["Mg", 0.456, 0.064, 0.8491], ["N", 0.5442, 0.2379, 0.8507], ["O", 0.2162, 0.4429, 0.6214], ["O", 0.6342, 0.6243, 0.9812], ["Mg", 0.6031, 0.0736, 0.4701], ["Mg", 0.6993, 0.1312, 0.8628], ["O", 0.0602, 0.7463, 0.9554], ["Mg", 0.7185, 0.1337, 0.5369], ["Mg", 0.4956, 0.3054, 0.4645], ["O", 0.3643, 0.2343, 0.5744], ["Mg", 0.1005, 0.3323, 0.7872], ["La", 0.6864, 0.4163, 0.8543], ["O", 0.2057, 0.5123, 0.5256], ["Mg", 0.6428, 0.8358, 0.5477], ["O", 0.705, 0.0502, 0.9625], ["Mg", 0.4628, 0.5944, 0.5178], ["Mg", 0.6855, 0.7198, 0.6409], ["O", 0.3961, 0.8849, 0.7297], ["O", 0.3652, 0.4959, 0.71], ["O", 0.6642, 0.2223, 0.4432], ["O", 0.8833, 0.6431, 0.7447], ["Mg", 0.1674, 0.798, 0.6292], ["Mg", 0.5404, 0.0402, 0.9301], ["O", 0.5237, 0.7698, 0.6586], ["O", 0.9904, 0.5194, 0.6764], ["Mg", 0.5632, 0.8957, 0.7001], ["N", 0.3268, 0.246, 0.4504], ["Mg", 0.0115, 0.8872, 0.9182], ["Mg", 0.4025, 0.0139, 0.7738], ["N", 0.32, 0.7441, 0.6012], ["O", 0.2446, 0.5787, 0.9649], ["O", 0.3992, 0.4848, 0.8931], ["Mg", 0.9786, 0.0025, 0.5486], ["O", 0.5121, 0.0345, 0.6619], ["O", 0.5137, 0.2092, 0.9543], ["Mg", 0.3052, 0.1615, 0.6229], ["N", 0.045, 0.8347, 0.6742], ["Mg", 0.7143, 0.5893, 0.5737], ["Mg", 0.1884, 0.6639, 0.8322], ["Mg", 0.418, 0.884, 0.6282], ["Mg", 0.4915, 0.8413, 0.877], ["N", 0.8842, 0.3627, 0.434], ["O", 0.376, 0.3851, 0.9845], ["N", 0.2691, 0.0066, 0.514], ["O", 0.2178, 0.8032, 0.4439], ["N", 0.6862, 0.2155, 0.594], ["N", 0.116, 0.3304, 0.721], ["Mg", 0.7418, 0.5948, 0.4882], ["O", 0.4834, 0.9691, 0.4463], ["Mg", 0.2424, 0.2224, 0.8428], ["N", 0.0745, 0.5561, 0.4503], ["Mg", 0.7641, 0.9016, 0.9236], ["La", 0.7089, 0.1739, 0.7536], ["O", 0.5858, 0.6631, 0.8738], ["N", 0.3422, 0.7358, 0.5143], ["Mg", 0.3654, 0.8788, 0.4784], ["O", 0.7102, 0.9678, 0.7288], ["Mg", 0.3389, 0.0289, 0.69], ["O", 0.2627, 0.9288, 0.9633], ["Mg", 0.2464, 0.3929, 0.6785], ["Mg", 0.2802, 0.5008, 0.7681], ["Mg", 0.2437, 0.0684, 0.9197], ["O", 0.872, 0.7798, 0.8987], ["Mg", 0.0344, 0.4801, 0.5065], ["Mg", 0.8758, 0.9598, 0.6993], ["O", 0.1066, 0.8151, 0.8104], ["O", 0.8132, 0.7381, 0.4529], ["Mg", 0.2465, 0.4032, 0.4711], ["N", 0.6452, 0.9627, 0.8839], ["O", 0.1079, 0.3118, 0.4959], ["Mg", 0.902, 0.8392, 0.6249], ["O", 0.3437, 0.2354, 0.675], ["O", 0.9973, 0.2718, 0.9499], ["Mg", 0.7625, 0.7955, 0.7463], ["Mg", 0.5394, 0.5761, 0.9252], ["Mg", 0.7425, 0.5714, 0.7799], ["Mg", 0.2473, 0.6414, 0.4737], ["O", 0.968, 0.9204, 0.4379], ["Mg", 0.2948, 0.2313, 0.7379], ["Mg", 0.4638, 0.3094, 0.9025], ["Mg", 0.331, 0.8724, 0.5554], ["O", 0.8195, 0.245, 0.8871], ["O", 0.9158, 0.3408, 0.6188], ["O", 0.8042, 0.8112, 0.8063], ["Mg", 0.0233, 0.5035, 0.7347], ["O", 0.2913, 0.0669, 0.8199], ["O", 0.8422, 0.5112, 0.9568], ["O", 0.6325, 0.4175, 0.7791], ["O", 0.5479, 0.1971, 0.5136], ["Mg", 0.9275, 0.7088, 0.5535], ["La", 0.1572, 0.8571, 0.7372], ["Mg", 0.8757, 0.1595, 0.6121], ["N", 0.6342, 0.6041, 0.432], ["Mg", 0.4786, 0.2949, 0.7957], ["Mg", 0.9973, 0.7321, 0.4554], ["O", 0.6191, 0.6812, 0.7505], ["O", 0.9584, 0.0019, 0.6062], ["O", 0.6657, 0.3046, 0.6902], ["O", 0.7971, 0.8017, 0.6783], ["Mg", 0.5937, 0.064, 0.6117], ["N", 0.8834, 0.8949, 0.9763], ["Mg", 0.2757, 0.7524, 0.9398], ["N", 0.4876, 0.1714, 0.7484], ["O", 0.2152, 0.0639, 0.7312], ["O", 0.4988, 0.9592, 0.5738], ["Mg", 0.4196, 0.6174, 0.8542]]}, "structure_after_r2scan": {"lattice_angstrom": [[10.88, 0.0, 0.0], [0.0, 10.88, 0.0], [0.0, 0.0, 33.396]], "sites_fractional": [["Si", 0.0132, 0.0154, 0.4054], ["Si", 0.2355, 0.2015, 0.4128], ["Si", 0.9864, 0.4703, 0.4171], ["Si", 0.2728, 0.8067, 0.3962], ["Si", 0.4529, 0.9456, 0.3983], ["Si", 0.7566, 0.2825, 0.4111], ["Si", 0.4911, 0.5321, 0.4204], ["Si", 0.727, 0.7005, 0.4127], ["Si", 0.1265, 0.3643, 0.3709], ["Si", 0.3734, 0.1171, 0.364], ["Si", 0.1148, 0.8862, 0.3589], ["Si", 0.3689, 0.629, 0.3688], ["Si", 0.6098, 0.3865, 0.3707], ["Si", 0.8647, 0.1319, 0.3689], ["Si", 0.6297, 0.8592, 0.3686], ["Si", 0.8772, 0.6092, 0.3687], ["Si", 0.998, 0.2491, 0.3278], ["Si", 0.2495, 0.0025, 0.322], ["Si", 0.9932, 0.7424, 0.326], ["Si", 0.2464, 0.496, 0.3287], ["Si", 0.5009, 0.2519, 0.3273], ["Si", 0.7482, 0.9978, 0.3279], ["Si", 0.4993, 0.7448, 0.3263], ["Si", 0.7442, 0.4967, 0.3273], ["Si", 0.125, 0.125, 0.285], ["Si", 0.375, 0.375, 0.285], ["Si", 0.125, 0.625, 0.285], ["Si", 0.375, 0.875, 0.285], ["Si", 0.625, 0.125, 0.285], ["Si", 0.875, 0.375, 0.285], ["Si", 0.625, 0.625, 0.285], ["Si", 0.875, 0.875, 0.285], ["Si", 0.0, 0.0, 0.2443], ["Si", 0.25, 0.25, 0.2443], ["Si", 0.0, 0.5, 0.2443], ["Si", 0.25, 0.75, 0.2443], ["Si", 0.5, 0.0, 0.2443], ["Si", 0.75, 0.25, 0.2443], ["Si", 0.5, 0.5, 0.2443], ["Si", 0.75, 0.75, 0.2443], ["Si", 0.125, 0.375, 0.2036], ["Si", 0.375, 0.125, 0.2036], ["Si", 0.125, 0.875, 0.2036], ["Si", 0.375, 0.625, 0.2036], ["Si", 0.625, 0.375, 0.2036], ["Si", 0.875, 0.125, 0.2036], ["Si", 0.625, 0.875, 0.2036], ["Si", 0.875, 0.625, 0.2036], ["Si", 0.0, 0.25, 0.1629], ["Si", 0.25, 0.0, 0.1629], ["Si", 0.0, 0.75, 0.1629], ["Si", 0.25, 0.5, 0.1629], ["Si", 0.5, 0.25, 0.1629], ["Si", 0.75, 0.0, 0.1629], ["Si", 0.5, 0.75, 0.1629], ["Si", 0.75, 0.5, 0.1629], ["Si", 0.125, 0.125, 0.1222], ["Si", 0.375, 0.375, 0.1222], ["Si", 0.125, 0.625, 0.1222], ["Si", 0.375, 0.875, 0.1222], ["Si", 0.625, 0.125, 0.1222], ["Si", 0.875, 0.375, 0.1222], ["Si", 0.625, 0.625, 0.1222], ["Si", 0.875, 0.875, 0.1222], ["Si", 0.9975, 0.0032, 0.0831], ["Si", 0.2492, 0.2501, 0.0812], ["Si", 0.0005, 0.5006, 0.0795], ["Si", 0.2511, 0.7496, 0.0821], ["Si", 0.5022, 0.9984, 0.0803], ["Si", 0.7515, 0.2525, 0.0793], ["Si", 0.5085, 0.4954, 0.0819], ["Si", 0.7492, 0.7514, 0.0816], ["Si", 0.1307, 0.378, 0.0381], ["Si", 0.3749, 0.1238, 0.0407], ["Si", 0.1186, 0.8745, 0.0446], ["Si", 0.3897, 0.6298, 0.0446], ["Si", 0.6319, 0.3793, 0.0357], ["Si", 0.8855, 0.1323, 0.0393], ["Si", 0.6289, 0.8749, 0.0384], ["Si", 0.8832, 0.6402, 0.0403], ["Si", 0.0396, 0.2261, 0.9955], ["Si", 0.2291, 0.0051, 0.0048], ["Si", 0.9835, 0.7884, 0.9976], ["Si", 0.2837, 0.4954, 0.0046], ["Si", 0.4705, 0.2689, 0.9983], ["Si", 0.7776, 0.9863, 0.0018], ["Si", 0.5223, 0.7244, 0.9975], ["Si", 0.7522, 0.5392, 0.9973], ["O", 0.0533, 0.6627, 0.5941], ["La", 0.1915, 0.4213, 0.9155], ["Mg", 0.2758, 0.3815, 0.5718], ["O", 0.3459, 0.6214, 0.8026], ["O", 0.616, 0.4062, 0.9242], ["Mg", 0.9449, 0.6255, 0.9229], ["La", 0.5608, 0.4894, 0.7156], ["N", 0.6343, 0.523, 0.633], ["O", 0.6898, 0.9651, 0.509], ["O", 0.2917, 0.7427, 0.8791], ["O", 0.4551, 0.7379, 0.9541], ["O", 0.9359, 0.1212, 0.6797], ["N", 0.7654, 0.7568, 0.5896], ["Mg", 0.8621, 0.3336, 0.5608], ["Mg", 0.9735, 0.3156, 0.6775], ["Mg", 0.4539, 0.7511, 0.7777], ["La", 0.9535, 0.9925, 0.8178], ["Mg", 0.9187, 0.676, 0.69], ["Mg", 0.9915, 0.471, 0.8438], ["Mg", 0.1527, 0.8555, 0.5069], ["Mg", 0.7101, 0.3548, 0.6384], ["N", 0.0754, 0.0176, 0.8866], ["N", 0.4071, 0.491, 0.4618], ["Mg", 0.5265, 0.3025, 0.5686], ["N", 0.1148, 0.1101, 0.4281], ["O", 0.6082, 0.6586, 0.5274], ["La", 0.4159, 0.5728, 0.6306], ["Mg", 0.8335, 0.8971, 0.4818], ["O", 0.7479, 0.0655, 0.8144], ["Mg", 0.037, 0.1319, 0.7345], ["N", 0.4734, 0.8884, 0.8179], ["N", 0.9763, 0.8318, 0.5156], ["O", 0.4406, 0.4628, 0.5644], ["O", 0.078, 0.3133, 0.8562], ["La", 0.7537, 0.2775, 0.9527], ["Mg", 0.7525, 0.7047, 0.86], ["Mg", 0.035, 0.5021, 0.6224], ["N", 0.886, 0.1651, 0.5314], ["O", 0.0723, 0.5696, 0.8849], ["N", 0.8528, 0.5104, 0.5354], ["N", 0.8253, 0.5481, 0.8352], ["Mg", 0.1916, 0.1352, 0.4869], ["O", 0.9724, 0.1821, 0.7867], ["Mg", 0.9924, 0.1927, 0.8925], ["O", 0.3829, 0.9829, 0.9002], ["Mg", 0.2321, 0.9105, 0.8529], ["Mg", 0.5068, 0.1915, 0.6915], ["Mg", 0.9469, 0.6776, 0.8005], ["O", 0.9696, 0.9528, 0.7485], ["N", 0.244, 0.9759, 0.6395], ["O", 0.2831, 0.3189, 0.7941], ["O", 0.2816, 0.2326, 0.9028], ["Mg", 0.9405, 0.2325, 0.4777], ["Mg", 0.2077, 0.64, 0.5602], ["N", 0.0863, 0.5275, 0.7921], ["Mg", 0.4066, 0.0914, 0.5416], ["Mg", 0.0656, 0.0036, 0.652], ["Mg", 0.6548, 0.9135, 0.8228], ["O", 0.1443, 0.1198, 0.9853], ["Mg", 0.4464, 0.0562, 0.8508], ["N", 0.5347, 0.2279, 0.8529], ["O", 0.2068, 0.4296, 0.6249], ["O", 0.6311, 0.6231, 0.9821], ["Mg", 0.5986, 0.0701, 0.4716], ["Mg", 0.6897, 0.1215, 0.8654], ["O", 0.0558, 0.7415, 0.9566], ["Mg", 0.7087, 0.1276, 0.5396], ["Mg", 0.4915, 0.3001, 0.4655], ["O", 0.3631, 0.2211, 0.5795], ["Mg", 0.0874, 0.3216, 0.7892], ["La", 0.6775, 0.4065, 0.8563], ["O", 0.1959, 0.4843, 0.5302], ["Mg", 0.6419, 0.8298, 0.5497], ["O", 0.6996, 0.0459, 0.9642], ["Mg", 0.4452, 0.5873, 0.5192], ["Mg", 0.6746, 0.708, 0.6423], ["O", 0.3856, 0.8735, 0.7317], ["O", 0.3505, 0.4859, 0.7137], ["O", 0.6615, 0.2184, 0.444], ["O", 0.8726, 0.6339, 0.7465], ["Mg", 0.1577, 0.7871, 0.6293], ["Mg", 0.5298, 0.0319, 0.9326], ["O", 0.5138, 0.7572, 0.6615], ["O", 0.9784, 0.5098, 0.6784], ["Mg", 0.5537, 0.8835, 0.7026], ["N", 0.3229, 0.2337, 0.4529], ["Mg", 0.0018, 0.8817, 0.9196], ["Mg", 0.3891, 0.0034, 0.7763], ["N", 0.3145, 0.7302, 0.6024], ["O", 0.2406, 0.5739, 0.9661], ["O", 0.3903, 0.4776, 0.895], ["Mg", 0.9581, 0.9993, 0.5491], ["O", 0.5021, 0.0236, 0.6646], ["O", 0.5064, 0.2022, 0.956], ["Mg", 0.2953, 0.1486, 0.6265], ["N", 0.0315, 0.8238, 0.6742], ["Mg", 0.7009, 0.5797, 0.5743], ["Mg", 0.1777, 0.6562, 0.8344], ["Mg", 0.407, 0.872, 0.632], ["Mg", 0.4822, 0.8337, 0.8796], ["N", 0.8763, 0.3635, 0.4326], ["O", 0.3745, 0.3827, 0.9861], ["N", 0.2717, 0.9927, 0.5173], ["O", 0.2176, 0.7983, 0.4429], ["N", 0.6774, 0.205, 0.597], ["N", 0.1029, 0.3192, 0.7235], ["Mg", 0.7301, 0.5916, 0.4895], ["O", 0.4812, 0.9639, 0.4465], ["Mg", 0.2338, 0.2167, 0.8451], ["N", 0.0641, 0.5571, 0.4519], ["Mg", 0.7541, 0.8921, 0.9264], ["La", 0.6986, 0.1616, 0.7566], ["O", 0.5762, 0.6566, 0.8759], ["N", 0.3081, 0.7261, 0.5135], ["Mg", 0.3606, 0.8745, 0.4771], ["O", 0.6996, 0.9579, 0.7314], ["Mg", 0.3285, 0.0191, 0.6935], ["O", 0.2596, 0.9259, 0.9654], ["Mg", 0.2345, 0.3803, 0.6819], ["Mg", 0.2679, 0.4925, 0.7711], ["Mg", 0.2341, 0.0633, 0.9211], ["O", 0.8625, 0.7719, 0.9013], ["Mg", 0.0251, 0.4689, 0.5071], ["Mg", 0.8646, 0.9492, 0.7014], ["O", 0.0964, 0.8059, 0.8117], ["O", 0.8038, 0.733, 0.4547], ["Mg", 0.2442, 0.3861, 0.4782], ["N", 0.6356, 0.9539, 0.8868], ["O", 0.0956, 0.297, 0.4929], ["Mg", 0.8887, 0.8326, 0.6264], ["O", 0.3334, 0.2239, 0.6784], ["O", 0.9934, 0.2687, 0.9511], ["Mg", 0.7523, 0.7863, 0.7488], ["Mg", 0.5302, 0.568, 0.9268], ["Mg", 0.7321, 0.5637, 0.7825], ["Mg", 0.2449, 0.6273, 0.4658], ["O", 0.9445, 0.9196, 0.4351], ["Mg", 0.2839, 0.2207, 0.7413], ["Mg", 0.4549, 0.3024, 0.9044], ["Mg", 0.3453, 0.8522, 0.5573], ["O", 0.8105, 0.2366, 0.8891], ["O", 0.9076, 0.3309, 0.6209], ["O", 0.7939, 0.8004, 0.8087], ["Mg", 0.0122, 0.4947, 0.7368], ["O", 0.2817, 0.0612, 0.8226], ["O", 0.836, 0.5058, 0.9583], ["O", 0.621, 0.4099, 0.7811], ["O", 0.5415, 0.1927, 0.5154], ["Mg", 0.9174, 0.6957, 0.5552], ["La", 0.1466, 0.8438, 0.7381], ["Mg", 0.8614, 0.1502, 0.6193], ["N", 0.6253, 0.6009, 0.432], ["Mg", 0.4679, 0.285, 0.7981], ["Mg", 0.9904, 0.7397, 0.4542], ["O", 0.608, 0.6721, 0.7532], ["O", 0.9442, 0.9954, 0.6071], ["O", 0.6544, 0.2978, 0.6924], ["O", 0.7829, 0.792, 0.6804], ["Mg", 0.5821, 0.0553, 0.6143], ["N", 0.8801, 0.8919, 0.9781], ["Mg", 0.2679, 0.7482, 0.9413], ["N", 0.4762, 0.1612, 0.7513], ["O", 0.2049, 0.0531, 0.7348], ["O", 0.4966, 0.9463, 0.5759], ["Mg", 0.4095, 0.6111, 0.8564]]}, "definitions": "The barrier for holes is the channel's valence edge less the insulator's, and that for electrons is the insulator's conduction edge less the channel's. By our own rule, the glass's valence edge passes over one filled level for every 20 anions, which in oxides usually puts it 0.2 to 0.7 eV under the highest, and with nitrogen can put it further. Its conduction edge passes over up to as many empty levels that are spread over fewer than ten atoms.", "run_times": ["r²SCAN and HSE06 on the channel's crystal in our DFT code (8 atoms): 26 s on 16 vCPUs (Intel Xeon).", "melt, quench and vibrations of the glass with PET-MAD, 6 runs (132 atoms): 1,288 to 1,425 s each on 4 vCPUs (Intel Xeon).", "r²SCAN relaxation of the glass in our DFT code, 6 runs (132 atoms): 103 to 543 s each on 16 vCPUs (AMD EPYC).", "levels of the glass in our DFT code, once with HSE06 and twice with dielectric-dependent PBE0, 6 runs (132 atoms): 415 to 891 s each on 16 vCPUs (AMD EPYC, Intel Xeon).", "melt and quench of the insulator on the channel with PET-MAD, 10 runs (253 atoms): 790 to 1,354 s each on 16 vCPUs (AMD EPYC, Intel Xeon).", "r²SCAN relaxation of the stack in our DFT code, 10 runs (253 atoms): 148 to 351 s each on 16 vCPUs (AMD EPYC)."]}